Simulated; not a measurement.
{"formula": "Mn4SiO7", "space_group": "P6_3", "property": "phonon spectrum", "method": {"name": "harmonic phonons by finite displacements in r²SCAN+U", "program": "The DFT code for the forces and phonopy 4.13 for the interpolation, with our own scripts for the force constants and sums", "known_error": "In our tests of r²SCAN on magnetic insulators, mostly with a U, the highest optical frequency at Γ, without any longitudinal shift, was typically 1% from the measured one and at worst 35% (17 crystals), and the entropy, which lacks the spins' part, up to 22% too low (4)."}, "notes": ["The force constants are from frozen waves at 4 distinct wavevectors, on a superlattice that is at least 9 Å across.", "The LO–TO splitting is from Born charges and ε∞ found by perturbation theory with PBEsol+U, on the crystal as relaxed in PBEsol+U, with a U of 3.9 eV on Mn, so the longitudinal modes and the highest frequency are less sure than the rest.", "The optical frequencies at Γ are without the shift of the longitudinal modes.", "On a superlattice under 10 Å across the displacements may be off by 5% or more, since it has few of the long waves on which they rest.", "The sums over the modes are given whether or not the crystal survives to each temperature, and leave out anharmonicity, thermal expansion and the spins' part.", "An instability between the calculated wavevectors could be missed, as could a weak one to a uniform strain.", "The Debye temperature is that of a Debye spectrum with the same mean frequency, and can lie far from the usual one, which rests on the sound waves.", "The dispersion's lines are in the reciprocal axes of the conventional cell, and run from Γ up to the wave that doubles the primitive cell. A point with * is interpolated, which is least sure for the lowest branches, and can make a real mode imaginary. At ζ = 0 the longitudinal modes have their shift for that direction. On a superlattice under 10 Å across, a low mode with * can be off by half or more, as one was in our test of HfVGe.", "The remaining notes are on the crystal's structure and ground state.", "In our tests on oxides, the gap in r²SCAN with a U missed measured ones by 0.5 eV on average, and was about as often too wide as too narrow.", "r²SCAN+U can choose the wrong magnetic order, or give one to a crystal that really has none."], "structure": {"cell": {"a": 8.024, "c": 4.876}, "sites": [["Mn", "2a", 0, 0, 0], ["Mn", "6c", 0.113, 0.4077, 0.4913], ["Si", "2b", "1/3", "2/3", 0.9261], ["O", "2b", "1/3", "2/3", 0.2594], ["O", "6c", 0.0505, 0.8461, 0.2506], ["O", "6c", 0.1296, 0.6244, 0.7867]], "relaxed_in": "r²SCAN+U (U = 1.7 eV on Mn)", "starting_structure": "a calculated one from the Materials Project"}, "values": {"has_imaginary_modes": false, "highest_frequency_cm-1": 958, "optical_frequencies_at_gamma_cm-1": [102, 132, 139, 139, 148, 148, 152, 156, 156, 156, 156, 164, 176, 179, 179, 190, 224, 224, 237, 237, 238, 250, 252, 255, 255, 257, 257, 282, 289, 296, 296, 307, 307, 335, 356, 356, 391, 391, 397, 397, 411, 411, 431, 431, 432, 453, 462, 462, 489, 493, 493, 494, 494, 532, 532, 545, 570, 585, 616, 616, 621, 830, 834, 866, 866, 895, 895, 926, 938], "highest_longitudinal_frequency_at_gamma_cm-1": 954, "frequencies_at_zone_boundary_cm-1": {"M": [70, 71, 82, 89, 93, 114, 127, 132, 144, 146, 152, 157, 161, 168, 175, 179, 184, 186, 187, 200, 223, 230, 236, 243, 249, 251, 253, 267, 269, 283, 290, 293, 296, 309, 312, 317, 332, 358, 361, 386, 391, 399, 400, 410, 414, 426, 430, 434, 452, 461, 465, 483, 492, 494, 504, 527, 530, 532, 555, 566, 584, 616, 620, 628, 832, 833, 867, 883, 897, 914, 930, 934], "A": [111, 111, 116, 116, 129, 129, 131, 131, 148, 148, 162, 162, 171, 171, 174, 174, 190, 190, 203, 203, 203, 203, 220, 220, 224, 224, 243, 243, 274, 274, 296, 296, 303, 303, 312, 312, 336, 336, 393, 393, 401, 401, 420, 420, 421, 421, 440, 440, 464, 464, 491, 491, 494, 494, 528, 528, 544, 544, 557, 557, 563, 563, 620, 620, 841, 841, 878, 878, 878, 878, 957, 957], "L": [114, 114, 117, 117, 121, 121, 133, 133, 141, 141, 151, 151, 171, 171, 182, 182, 191, 191, 204, 204, 212, 212, 219, 219, 228, 228, 240, 240, 275, 275, 297, 297, 301, 301, 311, 311, 333, 333, 393, 393, 404, 404, 422, 422, 430, 430, 434, 434, 470, 470, 488, 488, 493, 493, 531, 531, 534, 534, 556, 556, 576, 576, 608, 608, 841, 841, 878, 878, 879, 879, 957, 957]}, "dispersion_cm-1": {"(ζ, 0, 0)": {"ζ = 0": [0, 0, 0, 102, 132, 139, 139, 149, 149, 152, 156, 156, 156, 159, 164, 176, 179, 179, 190, 224, 228, 237, 237, 238, 250, 252, 255, 257, 257, 282, 289, 296, 296, 300, 307, 325, 335, 356, 356, 391, 391, 397, 397, 411, 415, 431, 432, 434, 453, 462, 462, 489, 493, 493, 493, 527, 532, 532, 545, 570, 585, 616, 621, 629, 830, 834, 866, 895, 895, 907, 926, 938], "ζ = 1/4*": [38, 41, 74, 98, 110, 119, 124, 142, 146, 150, 153, 154, 160, 167, 172, 176, 181, 190, 192, 211, 224, 232, 237, 240, 249, 254, 254, 263, 264, 282, 289, 295, 297, 302, 309, 322, 334, 358, 358, 388, 390, 397, 398, 412, 414, 428, 431, 433, 452, 462, 464, 485, 492, 494, 499, 528, 531, 532, 549, 569, 584, 616, 621, 628, 831, 833, 866, 889, 896, 911, 928, 936], "ζ = 1/2": [70, 71, 82, 89, 93, 114, 127, 132, 144, 146, 152, 157, 161, 168, 175, 179, 184, 186, 187, 200, 223, 230, 236, 243, 249, 251, 253, 267, 269, 283, 290, 293, 296, 309, 312, 317, 332, 358, 361, 386, 391, 399, 400, 410, 414, 426, 430, 434, 452, 461, 465, 483, 492, 494, 504, 527, 530, 532, 555, 566, 584, 616, 620, 628, 832, 833, 867, 883, 897, 914, 930, 934]}, "(ζ, ζ, 0)": {"ζ = 0": [0, 0, 0, 102, 132, 139, 139, 149, 149, 152, 156, 156, 156, 159, 164, 176, 179, 179, 190, 224, 228, 237, 237, 238, 250, 252, 255, 257, 257, 282, 289, 296, 296, 300, 307, 325, 335, 356, 356, 391, 391, 397, 397, 411, 415, 431, 432, 434, 453, 462, 462, 489, 493, 493, 493, 527, 532, 532, 545, 570, 585, 616, 621, 629, 830, 834, 866, 895, 895, 907, 926, 938], "ζ = 1/3*": [74, 74, 75, 86, 99, 99, 136, 144, 144, 150, 157, 157, 163, 168, 168, 180, 183, 187, 187, 197, 197, 238, 242, 242, 249, 252, 252, 270, 270, 285, 291, 291, 305, 308, 308, 315, 331, 359, 359, 389, 389, 395, 406, 406, 414, 427, 427, 434, 452, 463, 463, 483, 493, 493, 503, 529, 529, 532, 561, 561, 583, 620, 621, 621, 832, 832, 864, 893, 893, 911, 932, 932], "ζ = 1/2": [70, 71, 82, 89, 93, 114, 127, 132, 144, 146, 152, 157, 161, 168, 175, 179, 184, 186, 187, 200, 223, 230, 236, 243, 249, 251, 253, 267, 269, 283, 290, 293, 296, 309, 312, 317, 332, 358, 361, 386, 391, 399, 400, 410, 414, 426, 430, 434, 452, 461, 465, 483, 492, 494, 504, 527, 530, 532, 555, 566, 584, 616, 620, 628, 832, 833, 867, 883, 897, 914, 930, 934]}, "(0, 0, ζ)": {"ζ = 0": [0, 0, 0, 103, 132, 139, 139, 149, 149, 154, 156, 156, 156, 156, 164, 176, 179, 179, 195, 224, 224, 237, 237, 240, 250, 255, 255, 255, 257, 257, 289, 296, 296, 299, 307, 307, 335, 356, 356, 391, 391, 397, 397, 411, 411, 431, 431, 453, 462, 462, 489, 493, 493, 493, 493, 513, 532, 532, 570, 572, 596, 616, 616, 621, 832, 834, 866, 866, 895, 895, 938, 954], "ζ = 1/4*": [56, 63, 122, 127, 134, 138, 141, 141, 150, 150, 154, 155, 158, 165, 170, 176, 177, 185, 197, 212, 215, 218, 221, 227, 235, 239, 246, 249, 253, 275, 292, 297, 300, 301, 303, 309, 326, 367, 377, 394, 402, 403, 414, 414, 420, 424, 426, 442, 453, 472, 487, 493, 493, 496, 505, 523, 535, 537, 556, 560, 595, 601, 607, 624, 836, 839, 869, 869, 888, 890, 946, 957], "ζ = 1/2": [111, 111, 116, 116, 129, 129, 131, 131, 148, 148, 162, 162, 171, 171, 174, 174, 190, 190, 203, 203, 203, 203, 220, 220, 224, 224, 243, 243, 274, 274, 296, 296, 303, 303, 312, 312, 336, 336, 393, 393, 401, 401, 420, 420, 421, 421, 440, 440, 464, 464, 491, 491, 494, 494, 528, 528, 544, 544, 557, 557, 563, 563, 620, 620, 841, 841, 878, 878, 878, 878, 957, 957]}}, "density_of_states": {"bin_width_cm-1": 50, "percent_of_modes": [0, 3, 11, 13, 11, 8, 6, 5, 10, 8, 6, 5, 3, 0, 0, 0, 3, 5, 2, 1]}, "mean_frequency_cm-1": 383, "mean_frequency_by_element_cm-1": {"Mn": 223, "Si": 577, "O": 447}, "debye_temperature_of_the_mean_frequency_K": 735, "widest_gap_cm-1": 201, "branch_groups": [{"branches": 64, "range_cm-1": [0, 629], "kinetic_energy_percent": {"O": 57, "Mn": 37}}, {"branches": 2, "range_cm-1": [830, 841], "kinetic_energy_percent": {"O": 99}}, {"branches": 4, "range_cm-1": [864, 914], "kinetic_energy_percent": {"O": 59, "Si": 41}}, {"branches": 2, "range_cm-1": [926, 958], "kinetic_energy_percent": {"O": 54, "Si": 46}}], "zero_point_energy_meV_per_atom": 71.2, "vibrational_free_energy_meV_per_atom": {"50 K": 71, "100 K": 70, "200 K": 62, "298 K": 47, "600 K": -35, "1000 K": -198}, "vibrational_entropy_J_per_K_mol_atoms": {"50 K": 0.8, "100 K": 4.0, "200 K": 11.6, "298 K": 18.2, "600 K": 32.9, "1000 K": 44.9}, "isochoric_heat_capacity_J_per_K_mol_atoms": {"50 K": 2.3, "100 K": 7.3, "200 K": 14.7, "298 K": 18.6, "600 K": 22.8, "1000 K": 24.1}, "isochoric_specific_heat_at_298_K_J_per_g_K": 0.619, "mean_on_site_force_constant_N_per_m": {"Mn": 212, "Si": 710, "O": 230}, "rms_displacement_along_one_axis_at_298_K_Å": {"Mn": 0.077, "Si": 0.069, "O": 0.083}, "rms_displacement_along_one_axis_at_0_K_Å": {"Mn": 0.042, "Si": 0.042, "O": 0.056}, "rms_displacement_by_axis_at_298_K_Å": {"Mn": {"c": 0.076, "perpendicular to c": 0.077}, "Si": {"c": 0.06, "perpendicular to c": 0.073}, "O": {"c": 0.077, "perpendicular to c": 0.086}}}, "ground_state": {"method": "r²SCAN+U", "program": "dft", "energy_above_hull_meV_per_atom": 44, "magnetic_order": "antiferromagnetic"}, "notes_on_the_results": {"notes": ["The zone's boundary is listed only where a wave doubles the cell. The softest mode there has 65% of its kinetic energy on Mn and 33% on O, and moves the atoms mostly along c.", "The forces are those of its calculated antiferromagnetic order at 0 K."]}, "run_times": {"this_property": ["r²SCAN+U single point, 109 runs (spin-polarised): from 27 s (24 atoms, 128 k-points) to 4.2 min (48 atoms, 64 k-points) on 16 vCPUs, summing to 3.9 h.", "PBEsol+U single point (24 atoms, 45 k-points, spin-polarised): 46 s on 4 vCPUs (Intel Xeon).", "PBEsol+U single point (24 atoms, 200 k-points, spin-polarised): 46 s on 16 vCPUs (Intel Xeon).", "PBEsol+U relaxation (24 atoms, 45 k-points, spin-polarised, 5 steps): 22 s on 16 vCPUs (Intel Xeon).", "PBEsol+U single point with band energies, 3 runs (24 atoms, 200 k-points, spin-polarised): from 48 s (bands at 70 k-points) to 89 s (bands at 126 k-points) on 16 vCPUs (Intel Xeon), summing to 3.6 min.", "PBEsol+U DFPT permittivity and Born charges with their ground state (24 atoms, 96 k-points, further k-points of its own for the field's response, spin-polarised): 2.4 min on 16 vCPUs (Intel Xeon).", "phonopy, phonon spectrum and thermal properties from given force constants (24 atoms): 8 s on 4 vCPUs (AMD EPYC).", "phonopy, phonon density of states from given force constants (24 atoms): 4 s on 4 vCPUs (AMD EPYC).", "phonopy, phonon dispersion from given force constants (24 atoms): 2 s on 4 vCPUs (AMD EPYC).", "Together these used 64 vCPU-hours."]}}